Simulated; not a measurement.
{"series": "Ions by the loss of OH from Ti(OH)ₙ, in the gas", "what_changes": "the number of OH ligands, n", "about": "These values are gathered from the members' own records, and the series may have further members that aren't given here. A pair of members is compared in the methods that have both. The methods disagree on it if two put it in opposite orders, each by more than any stated margin, and it's otherwise too close to tell if one is within that margin. Signs are counted likewise. A percentage is null where the mean size is within the margin. Agreement between methods doesn't show that they're right.", "quantities": [{"quantity": "the threshold at 0 K of dissociative attachment, with the electron on what is lost, in eV", "methods_and_checks": ["A threshold is the least energy that an electron has to bring for the parts at rest, with no barrier or resonance calculated, and a negative one means that the step gives out energy. Single points in PySCF, in a triple-zeta basis with diffuse functions (quadruple zeta for CCSD(T)), on ωB97X-D3(BJ) structures, with a shared spin–orbit shift and, unless the value is vertical, zero-point energy. A member may never have been made. Each ion has the lowest form that any start reached. Other isomers weren't searched for, and may lie lower. Thresholds of attachment aren't checked against measurements."], "members": [{"member": "e⁻ + Ti(OH) → Ti + OH⁻", "note": "The methods disagree on the spin of Ti: the quintet is lower in r²SCAN-D4, by up to 0.37 eV. The relaxed Ti is taken as the triplet in every method. The doublet of Ti(OH) lies too close to its quartet to be sure of its spin.", "ωB97M-V": 2.66, "PBE0-D3(BJ)": 3.12, "r²SCAN-D4": 3.53, "B2GP-PLYP-D3(BJ)": 2.62, "CCSD(T)": 2.59}, {"member": "e⁻ + Ti(OH)3 → Ti(OH)2 + OH⁻", "ωB97M-V": 3.35, "PBE0-D3(BJ)": 3.38, "r²SCAN-D4": 3.5, "B2GP-PLYP-D3(BJ)": 3.32, "CCSD(T)": 3.45}, {"member": "e⁻ + Ti(OH)4 → Ti(OH)3 + OH⁻", "ωB97M-V": 2.64, "PBE0-D3(BJ)": 2.81, "r²SCAN-D4": 3.05, "B2GP-PLYP-D3(BJ)": 2.79, "CCSD(T)": 2.8}], "agreement": {"margin": 0.05, "all methods": {"on_each_member's_sign": {"agree": 3, "disagree": 0}, "on_each_pair's_order": {"agree": 1, "disagree": 1, "too_close_to_tell": 1}}, "PBE0-D3(BJ) against ωB97M-V": {"on_each_member's_sign": {"agree": 3, "disagree": 0}, "on_each_pair's_order": {"agree": 2, "disagree": 0, "too_close_to_tell": 1}, "mean_difference": 0.22, "mean_absolute_difference_as_percent_of_the_mean_size": 7.6, "mean_absolute_difference_in_changes_between_members_as_percent_of_their_mean_size": 60.6}, "r²SCAN-D4 against ωB97M-V": {"on_each_member's_sign": {"agree": 3, "disagree": 0}, "on_each_pair's_order": {"agree": 1, "disagree": 0, "too_close_to_tell": 2}, "mean_difference": 0.477, "mean_absolute_difference_as_percent_of_the_mean_size": 16.5, "mean_absolute_difference_in_changes_between_members_as_percent_of_their_mean_size": 101.4}, "B2GP-PLYP-D3(BJ) against ωB97M-V": {"on_each_member's_sign": {"agree": 3, "disagree": 0}, "on_each_pair's_order": {"agree": 2, "disagree": 0, "too_close_to_tell": 1}, "mean_difference": 0.0267, "mean_absolute_difference_as_percent_of_the_mean_size": 2.5, "mean_absolute_difference_in_changes_between_members_as_percent_of_their_mean_size": 26.8}, "CCSD(T) against ωB97M-V": {"on_each_member's_sign": {"agree": 3, "disagree": 0}, "on_each_pair's_order": {"agree": 2, "disagree": 0, "too_close_to_tell": 1}, "mean_difference": 0.0633, "mean_absolute_difference_as_percent_of_the_mean_size": 3.8, "mean_absolute_difference_in_changes_between_members_as_percent_of_their_mean_size": 32.4}}}, {"quantity": "the threshold at 0 K of dissociative ionisation, in eV", "methods_and_checks": ["A threshold is the least energy that an electron has to bring for the parts at rest, with no barrier or resonance calculated, and a negative one means that the step gives out energy. Single points in PySCF, in a triple-zeta basis with diffuse functions (quadruple zeta for CCSD(T)), on ωB97X-D3(BJ) structures, with a shared spin–orbit shift and, unless the value is vertical, zero-point energy. A member may never have been made. Each ion has the lowest form that any start reached. Other isomers weren't searched for, and may lie lower. The check that follows covers only the members that are marked as within it. On 16 measured thresholds of dissociative ionisation (of halomethanes, three hydrides and three carbonyls), ωB97M-V is off by a mean of 0.25 eV (2.1%), which passes the limit of 3% that was set beforehand, as do its trends."], "members": [{"member": "e⁻ + Ti(OH) → Ti⁺ + OH + 2 e⁻", "note": "ωB97M-V is 0.48 eV from CCSD(T) for this value, so the main value is unsure. The doublet of Ti(OH) lies too close to its quartet to be sure of its spin.", "ωB97M-V": 10.97, "PBE0-D3(BJ)": 11.12, "r²SCAN-D4": 11.25, "B2GP-PLYP-D3(BJ)": 11.17, "CCSD(T)": 11.45}, {"member": "e⁻ + Ti(OH)4 → Ti(OH)3⁺ + OH + 2 e⁻", "ωB97M-V": 11.81, "PBE0-D3(BJ)": 11.73, "r²SCAN-D4": 11.79, "B2GP-PLYP-D3(BJ)": 11.81, "CCSD(T)": 11.95}], "agreement": {"margin": 0.05, "all methods": {"on_each_member's_sign": {"agree": 2, "disagree": 0}, "on_each_pair's_order": {"agree": 1, "disagree": 0}}, "PBE0-D3(BJ) against ωB97M-V": {"on_each_member's_sign": {"agree": 2, "disagree": 0}, "on_each_pair's_order": {"agree": 1, "disagree": 0}, "mean_difference": 0.035, "mean_absolute_difference_as_percent_of_the_mean_size": 1.0, "mean_absolute_difference_in_changes_between_members_as_percent_of_their_mean_size": 27.4}, "r²SCAN-D4 against ωB97M-V": {"on_each_member's_sign": {"agree": 2, "disagree": 0}, "on_each_pair's_order": {"agree": 1, "disagree": 0}, "mean_difference": 0.13, "mean_absolute_difference_as_percent_of_the_mean_size": 1.3, "mean_absolute_difference_in_changes_between_members_as_percent_of_their_mean_size": 35.7}, "B2GP-PLYP-D3(BJ) against ωB97M-V": {"on_each_member's_sign": {"agree": 2, "disagree": 0}, "on_each_pair's_order": {"agree": 1, "disagree": 0}, "mean_difference": 0.1, "mean_absolute_difference_as_percent_of_the_mean_size": 0.9, "mean_absolute_difference_in_changes_between_members_as_percent_of_their_mean_size": 23.8}, "CCSD(T) against ωB97M-V": {"on_each_member's_sign": {"agree": 2, "disagree": 0}, "on_each_pair's_order": {"agree": 1, "disagree": 0}, "mean_difference": 0.31, "mean_absolute_difference_as_percent_of_the_mean_size": 2.7, "mean_absolute_difference_in_changes_between_members_as_percent_of_their_mean_size": 40.5}}}, {"quantity": "the threshold at 0 K of dissociative attachment, with the electron on what remains, in eV", "methods_and_checks": ["A threshold is the least energy that an electron has to bring for the parts at rest, with no barrier or resonance calculated, and a negative one means that the step gives out energy. Single points in PySCF, in a triple-zeta basis with diffuse functions (quadruple zeta for CCSD(T)), on ωB97X-D3(BJ) structures, with a shared spin–orbit shift and, unless the value is vertical, zero-point energy. A member may never have been made. Each ion has the lowest form that any start reached. Other isomers weren't searched for, and may lie lower. Thresholds of attachment aren't checked against measurements."], "members": [{"member": "e⁻ + Ti(OH) → Ti⁻ + OH", "note": "The doublet of Ti(OH) lies too close to its quartet to be sure of its spin.", "ωB97M-V": 4.31, "PBE0-D3(BJ)": 4.31, "r²SCAN-D4": 4.31, "B2GP-PLYP-D3(BJ)": 4.47, "CCSD(T)": 4.46}, {"member": "e⁻ + Ti(OH)4 → Ti(OH)3⁻ + OH", "ωB97M-V": 4.17, "PBE0-D3(BJ)": 4.32, "r²SCAN-D4": 4.54, "B2GP-PLYP-D3(BJ)": 4.34, "CCSD(T)": 4.27}], "agreement": {"margin": 0.05, "all methods": {"on_each_member's_sign": {"agree": 2, "disagree": 0}, "on_each_pair's_order": {"agree": 0, "disagree": 1}}, "PBE0-D3(BJ) against ωB97M-V": {"on_each_member's_sign": {"agree": 2, "disagree": 0}, "on_each_pair's_order": {"agree": 0, "disagree": 0, "too_close_to_tell": 1}, "mean_difference": 0.075, "mean_absolute_difference_as_percent_of_the_mean_size": 1.8, "mean_absolute_difference_in_changes_between_members_as_percent_of_their_mean_size": 107.1}, "r²SCAN-D4 against ωB97M-V": {"on_each_member's_sign": {"agree": 2, "disagree": 0}, "on_each_pair's_order": {"agree": 0, "disagree": 1}, "mean_difference": 0.185, "mean_absolute_difference_as_percent_of_the_mean_size": 4.4, "mean_absolute_difference_in_changes_between_members_as_percent_of_their_mean_size": 264.3}, "B2GP-PLYP-D3(BJ) against ωB97M-V": {"on_each_member's_sign": {"agree": 2, "disagree": 0}, "on_each_pair's_order": {"agree": 1, "disagree": 0}, "mean_difference": 0.165, "mean_absolute_difference_as_percent_of_the_mean_size": 3.9, "mean_absolute_difference_in_changes_between_members_as_percent_of_their_mean_size": 7.1}, "CCSD(T) against ωB97M-V": {"on_each_member's_sign": {"agree": 2, "disagree": 0}, "on_each_pair's_order": {"agree": 1, "disagree": 0}, "mean_difference": 0.125, "mean_absolute_difference_as_percent_of_the_mean_size": 2.9, "mean_absolute_difference_in_changes_between_members_as_percent_of_their_mean_size": 35.7}}}]}